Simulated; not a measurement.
{"formula": "CdCN3H6I3", "space_group": "Cc", "property": "Seebeck coefficient against doping and temperature", "of": {"carriers": "electrons"}, "method": {"name": "Boltzmann equation at a constant relaxation time, on HSE06's bands with spin–orbit coupling, as our own script fitted them to its levels and r²SCAN's", "program": "The DFT code and BoltzTraP2 26.3.1", "known_error": "In our only tests with gaps over 1 eV in r²SCAN, on three oxides and TiCoSb, whose gaps reach 2.2 eV, it fell short of all 14 measured coefficients, typically by a third. Our checks add no k-points between the lines that a note describes, so a value can occasionally be off by several times what they show, above all where many bands cross near an edge, as in a supercell."}, "notes": ["Each mass is that of one parabolic band with as many electrons and the same conductivity or Seebeck coefficient.", "The values without an axis are for grains of all orientations side by side. In so low a symmetry the axes are the conductivity's principal ones, which are found anew at each doping and temperature.", "While one sign of carrier conducts, the coefficient depends on how the relaxation time changes with energy, and not on its length. The second set of values has scattering in proportion to the density of states, which in doped crystals missed measurements by more, nearly always falling short, and sometimes had the wrong sign.", "Doping only moves the Fermi level in the static crystal's bands, which is crude at 10²¹ per cm³. Phonon drag and polarons are left out, and whether the crystal can be so doped or so heated isn't calculated.", "The remaining notes are on the crystal's structure and ground state.", "The gap in r²SCAN+rVV10 is typically 20 to 30% too narrow, by our tests.", "With spin–orbit coupling a gap in r²SCAN+rVV10 is usually too narrow, so it needn't be nearer the real one than the gap without."], "values": {"net_doping_per_cm3": [1e+18, 1e+19, 1e+20, 1e+21], "seebeck_coefficient_microvolt_per_K": {"300 K": [-381, -192, -60, -34], "600 K": [-475, -281, -118, -59], "900 K": [-542, -347, -174, -77]}, "seebeck_coefficient_with_scattering_by_density_of_states_microvolt_per_K": {"300 K": [-334, -148, -28, -14], "600 K": [-417, -224, -59, -2], "900 K": [-468, -272, -92, 3]}, "seebeck_coefficient_by_axis_microvolt_per_K": {"best conducting": {"300 K": [-382, -194, -63, -37], "600 K": [-480, -286, -127, -65], "900 K": [-554, -358, -188, -85]}, "second": {"300 K": [-381, -193, -61, -32], "600 K": [-475, -281, -117, -54], "900 K": [-539, -344, -169, -70]}, "third": {"300 K": [-377, -188, -53, -18], "600 K": [-464, -269, -98, -33], "900 K": [-516, -320, -138, -50]}}, "conductivity_over_relaxation_time_1e18_per_ohm_m_s": {"300 K": [0.069, 0.68, 6.0, 35], "600 K": [0.064, 0.63, 5.6, 33], "900 K": [0.057, 0.56, 5.1, 31]}, "conductivity_over_relaxation_time_by_axis_1e18_per_ohm_m_s": {"best conducting": {"300 K": [0.09, 0.89, 8.1, 60], "600 K": [0.085, 0.84, 7.8, 58], "900 K": [0.078, 0.78, 7.3, 54]}, "second": {"300 K": [0.079, 0.78, 6.9, 37], "600 K": [0.073, 0.72, 6.4, 35], "900 K": [0.064, 0.64, 5.7, 33]}, "third": {"300 K": [0.038, 0.37, 3.0, 6.9], "600 K": [0.033, 0.33, 2.7, 7.1], "900 K": [0.027, 0.27, 2.2, 7.1]}}, "fermi_level_above_the_conduction_band_bottom_eV": {"300 K": [-0.05, 0.02, 0.17, 0.48], "600 K": [-0.16, -0.03, 0.15, 0.47], "900 K": [-0.29, -0.11, 0.11, 0.45]}, "conductivity_mass_in_electron_masses": {"300 K": [0.41, 0.41, 0.47, 0.81], "600 K": [0.44, 0.45, 0.5, 0.85], "900 K": [0.5, 0.5, 0.56, 0.9]}, "seebeck_mass_in_electron_masses": {"300 K": [0.42, 0.42, 0.44, 1.1], "600 K": [0.43, 0.44, 0.48, 1.0], "900 K": [0.49, 0.49, 0.55, 0.89]}, "highest_power_factor_over_relaxation_time_1e10_W_per_m_K2_s": {"300 K": 4.4, "600 K": 12, "900 K": 20}, "doping_at_that_power_factor_per_cm3": {"300 K": 8e+20, "600 K": 8e+20, "900 K": 6e+20}, "seebeck_coefficient_at_that_power_factor_microvolt_per_K": {"300 K": -39, "600 K": -67, "900 K": -95}, "with_a_coefficient_of_at_least_100_microvolt_per_K": {"highest_power_factor_over_relaxation_time_1e10_W_per_m_K2_s": {"300 K": 2.7, "600 K": 7.9, "900 K": 20}, "doping_at_that_power_factor_per_cm3": {"300 K": 2e+19, "600 K": 1e+20, "900 K": 5e+20}, "seebeck_coefficient_at_that_power_factor_microvolt_per_K": {"300 K": -133, "600 K": -101, "900 K": -100}}, "gap_of_these_bands_eV": 3.53}, "structure": {"cell": {"a": 8.247, "b": 16.188, "c": 8.092, "beta": 106.2}, "sites": [["Cd", "4a", 0, 0.0463, 0], ["C", "4a", 0.0376, 0.3182, 0.5825], ["N", "4a", 0.0177, 0.355, 0.431], ["N", "4a", 0.0175, 0.3611, 0.7153], ["N", "4a", 0.082, 0.2391, 0.6022], ["H", "4a", 0.0162, 0.331, 0.8244], ["H", "4a", 0.0224, 0.3215, 0.327], ["H", "4a", 0.0939, 0.2109, 0.7161], ["H", "4a", 0.11, 0.2065, 0.5075], ["H", "4a", 0.4624, 0.0825, 0.1946], ["H", "4a", 0.4701, 0.0871, 0.9118], ["I", "4a", 0.0559, 0.2121, 0.0782], ["I", "4a", 0.2828, 0.0477, 0.5056], ["I", "4a", 0.295, 0.4504, 0.1498]], "relaxed_in": "r²SCAN+rVV10", "starting_structure": "a calculated one from the Materials Project"}, "ground_state": {"method": "r²SCAN+rVV10", "program": "dft", "energy_above_hull_meV_per_atom": 14, "magnetic_order": "none"}, "notes_on_the_results": {"notes": ["The bands are r²SCAN's, corrected by a fit to HSE06's own levels at 35 k-points. Near the edges the fit misses a point that is left out of it by about 1 meV, on average.", "The bands have a gap of 3.53 eV, against a gap of 3.04 eV in r²SCAN with spin–orbit coupling.", "Within 0.3 eV of their bottom, the conduction bands have minima at Γ (one valley).", "The sums count the calculated bands' states within 1.2 eV of the band edges, with BoltzTraP2's limit on the Fermi function's argument (fd._FD_XMAX) set to 60. For the second set, our script finds the mean squared velocity at each energy in bins of 0.005 meV, on up to eight randomly shifted k-meshes.", "BoltzTraP2 interpolated the bands from 503 k-points that symmetry leaves distinct, and misses further points near the edges by about 2 meV. The crystal's lattice planes lie up to 8.1 Å apart, so each k-point near a band edge was put on a line of 16 across the zone, at right angles to those planes. As a check, the sums were repeated with lines of half as many, and with a Fourier series that is smoother from one line to the next, each time with other random shifts. That changes the given tables of Seebeck coefficients and conductivities by 1% or less, with a coefficient's size taken as at least 86 μV/K and at most 500.", "The highest power factor is sought among the dopings of 10¹⁷ to 10²¹ per cm³ that give the coefficient the carriers' own sign, and leave the Fermi level within 0.5 eV of the gap. At 300, 600 and 900 K its coefficient is under 100 μV/K in size, so the carriers' own conduction of heat would leave a poor thermoelectric."]}, "run_times": {"this_property": ["r²SCAN single point (28 atoms, 3×3×3 k-mesh): 30 s on 4 vCPUs (AMD EPYC).", "r²SCAN single point (28 atoms, 80 k-points): 19 s on 16 vCPUs (AMD EPYC).", "r²SCAN single point with band energies, 2 runs (28 atoms, 3×3×3 k-mesh): 18 s (bands at 30 k-points) and 29 s (bands at 75 k-points) on 16 vCPUs (AMD EPYC).", "r²SCAN+SOC single point with band energies, 5 runs (28 atoms, 3×3×3 k-mesh): from 60 s (bands at 60 k-points) to 4.2 min (bands at 78 k-points) on 16 vCPUs, summing to 9.5 min.", "Gaussian-process model of a hybrid's correction to the bands, 3 runs: 2 to 3 s each on 4 vCPUs (AMD EPYC), summing to 7 s.", "HSE06+SOC single point with band energies, 3 runs (28 atoms, 8 k-points, light settings): from 4.9 min (bands at 9 k-points) to 6.5 min (bands at 12 k-points) on 32 vCPUs (Intel Xeon), summing to 18 min.", "r²SCAN+SOC single point with band energies, 4 runs (28 atoms, 3×3×3 k-mesh, bands at 79 k-points): 2.3 to 4.1 min each on 16 vCPUs (Intel Xeon), summing to 12 min.", "BoltzTraP2, band interpolation and Boltzmann transport, 3 runs (28 atoms, 22 bands): from 27 s (503 irreducible k-points) to 32 s (377 irreducible k-points) on 4 vCPUs (Intel Xeon), summing to 89 s.", "BoltzTraP2, band interpolation and search for valleys (28 atoms, 22 bands, 193 irreducible k-points): 4 s on 4 vCPUs (Intel Xeon).", "Together these used 16 vCPU-hours."]}}